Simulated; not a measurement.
{"formula": "Ni5PtTe12", "space_group": "C2/m", "property": "electric field gradients and quadrupole couplings", "method": {"name": "r²SCAN+rVV10", "program": "our DFT code", "known_error": "These runs use's own PAW data, which differ from the ground state's."}, "notes": ["The gradients are for atoms at rest. Vzz is the tensor's principal value of largest size. A coupling is the size of eQVzz/h, for the isotope's tabulated quadrupole moment Q (Stone, IAEA, INDC(NDS)-0833, 2021). A site's number counts its element's sites in the structure's order.", "Spin–orbit coupling is left out, which can move the gradients at and beside Pt and Te. In our tests it moved some heavy elements' by next to nothing, and Bi's in Bi₂Se₃ by over half.", "We haven't compared a gradient at Pt with measurement, so the known error doesn't cover it."], "values": {"sites": {"Ni1": {"Vzz_1e21_V_per_m2": 0.84, "asymmetry": 0.32, "isotope": "61Ni", "quadrupole_coupling_size_MHz": 3.28, "highest_NQR_line_MHz": 1.67}, "Ni2": {"Vzz_1e21_V_per_m2": 0.78, "asymmetry": 0.26, "isotope": "61Ni", "quadrupole_coupling_size_MHz": 3.05, "highest_NQR_line_MHz": 1.54}, "Ni3": {"Vzz_1e21_V_per_m2": 1.59, "asymmetry": 0.04, "isotope": "61Ni", "quadrupole_coupling_size_MHz": 6.24, "highest_NQR_line_MHz": 3.12}, "Pt": {"Vzz_1e21_V_per_m2": 6.77, "asymmetry": 0.03, "Vzz_axis": "at 59° to its shortest bond (to Te)"}, "Te1": {"Vzz_1e21_V_per_m2": -9.3, "asymmetry": 0.16}, "Te2": {"Vzz_1e21_V_per_m2": 9.14, "asymmetry": 0.06}, "Te3": {"Vzz_1e21_V_per_m2": -9.64, "asymmetry": 0.21}, "Te4": {"Vzz_1e21_V_per_m2": 8.93, "asymmetry": 0.05}}}, "structure": {"cell": {"a": 6.658, "b": 11.548, "c": 11.338, "beta": 101.16}, "sites": [["Ni", "2a", 0, 0, 0], ["Ni", "4g", 0, 0.333, 0], ["Ni", "4h", 0, 0.1668, 0.5], ["Pt", "2d", 0, 0.5, 0.5], ["Te", "4i", 0.113, 0, 0.3792], ["Te", "4i", 0.2961, 0, 0.8829], ["Te", "8j", 0.1332, 0.3267, 0.3789], ["Te", "8j", 0.2057, 0.1662, 0.118]], "relaxed_in": "r²SCAN+rVV10", "starting_structure": "a calculated one from the Alexandria database"}, "ground_state": {"method": "r²SCAN+rVV10", "program": "our DFT code", "energy_above_hull_meV_per_atom": 12, "magnetic_order": "none"}, "notes_on_the_results": {"notes": ["By Löwdin's projections in our DFT code, Pt's d orbitals hold 8.92 electrons, and dxy + dx²−y² − (dxz + dyz)/2 − dz² is −0.03, with z along the axis of Vzz. These counts move charge from anions to cations, so they compare only between sites with like neighbours, and to about 0.03 electron. A positive imbalance makes Vzz more positive, but uneven p orbitals, which aren't counted, often outweigh it.", "The gradient at Pt is what is left of large parts that cancel.", "The gradient at Ni1, Ni2 and Ni3 is less sure than the known error says. In our repeats of gradients over 0.3 × 10²¹ V/m² that passed our other checks, our DFT code's and VASP's sizes differed by over a quarter at 17 of 48 sites of Ni, against 4% of the sites of most other elements.", "At Ni1, Ni2, Ni3, Te1, Te2, Te3 and Te4, a coarser mesh of k-points may change the gradient by up to a quarter, or by 0.04 × 10²¹ V/m² where it is small."]}, "run_times": {"this_property": ["Our DFT code, r²SCAN+rVV10 single point with electric field gradients (18 atoms, 480 k-points): 1.9 min on 16 vCPUs (Intel Xeon).", "Our DFT code, r²SCAN+rVV10 single point with electric field gradients on a coarser k-mesh as a check (18 atoms, 245 k-points): 41 s on 16 vCPUs (Intel Xeon).", "Our DFT code, r²SCAN+rVV10 single point (18 atoms, 245 k-points): 1.7 min on 16 vCPUs (Intel Xeon).", "Together these used 68 vCPU-minutes."]}}